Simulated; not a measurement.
{"material": "Cmcm LaRh(010) on P6₃/mmc NiAs(10-10)", "family": "joints between two conductors", "design": {"substrate": "NiAs", "film": "LaRh", "fit": 1}, "method": "One abrupt interface between two stoichiometric slabs in vacuum, at 0 K, with the film strained to the substrate. Indices are on the axes of each space group's standard setting. Each crystal was relaxed beforehand in r²SCAN+rVV10 in VASP. The learned potential PET-MAD ranked its faces and endings, and with D3 chose the arrangement, and but for magnetic metals and some other magnets set the film's thinning and inner displacements and each slab's far face, which DFT holds as they are. r²SCAN+rVV10 in our DFT code (PAW, 480 eV, dipole correction) relaxed up to 6 Å on each side of the interface, and the same atoms of each slab alone, for up to three pairs of endings. The values are those of the pair with the highest work of separation less the cost of its two cuts, which is the potential's less what the bare slabs gain in DFT.", "check_against_measurements": {"summary": "The works were compared with published values for 30 pairs. The 6 pairs of solid elements, whose values rest on estimated surface energies, were 0.27 J/m² off (root mean square), but the 24 of a metal on a carbide, nitride or boride, mostly measured as liquid drops and then raised by 28% (the median by which the solid metals' calculated surface energies exceed their liquids' measured surface tensions), were 1.3 J/m² too high on average, and their differences hardly beat predicting none (1.15 against 1.26 J/m²). The work functions of 41 faces, nearly all of elements, were 0.31 eV off, and 0.11 eV too low on average. Works between other compounds, and the distance, are unchecked. About a fifth of the library was added after this comparison: most of its magnets, ordered alloys and semimetals, every crystal of over 24 atoms, and those with Pr, Nd or a noble gas.", "properties": {"work of separation": {"bar": "missed, with an error in a change of 1.18 J/m², against a bar of 0.45 and 1.44 for predicting no change", "least_change_taken_as_resolved": "1.45 J/m²"}, "contact potential": {"bar": "missed, with an error in a change of 0.41 eV, against a bar of 0.30 and 0.82 for predicting no change", "least_change_taken_as_resolved": "0.45 eV"}}}, "warnings": ["Nothing tests how far the two crystals would react in time, or whether this interface could be grown. Other faces, endings or oxygen contents can give very different values."], "caution": "Some of these results are doubtful; see the notes after them.", "substrate": {"formula": "NiAs", "space_group": "P6_3/mmc", "lattice_lengths_A": [3.593, 3.593, 4.999], "face": "(10-10)", "cells_in_the_ending": 1, "outer_planes_before_relaxing": "As, Ni₂ at 1.0 Å, As at 2.1 Å", "on_the_relaxed_bare_face": "each element's outermost atom lies at a depth of 0.0 Å for As and 1.1 Å for Ni", "bare_work_function_eV": 5.03}, "film": {"formula": "LaRh", "space_group": "Cmcm", "lattice_lengths_A": [3.966, 11.513, 4.098], "face": "(010)", "cells_in_the_ending": 1, "outer_planes_before_relaxing": "La, Rh at 0.6 Å, Rh at 2.6 Å", "on_the_relaxed_bare_face": "each element's outermost atom lies at a depth of 0.0 Å for La and 0.7 Å for Rh", "note": "The lattice lengths are the unstrained crystal's, and the bare levels the strained film's.", "bare_work_function_eV": 2.76}, "fit": "9 cells of LaRh(010) on 8 of NiAs(10-10), with [30-1] along [1-21-3], in 143.7 Å² and 200 atoms; the film is strained by +0.4% and −2.1% in the plane and +1.5% along its normal", "values": {"work_of_separation_J_per_m2": 2.23, "shortest_distance_across_A": 2.4, "contact_potential_eV": -2.28}, "standard_errors": {}, "definitions": {"work_of_separation_J_per_m2": "The energy to part the interface into two relaxed slabs, with the film still strained.", "shortest_distance_across_A": "The shortest distance between an atom of the substrate and one of the film.", "contact_potential_eV": "The film's work function less the substrate's, on the bare faces that join."}, "search": ["the learned potential PET-MAD, with D3's dispersion, relaxed 32 placings, and has a work of separation of 2.57 J/m² for this one", "NiAs ends, before relaxing and in one cell of its face, in As, Ni₂ at 1.0 Å, As at 2.1 Å", "LaRh ends, before relaxing and in one cell of its face, in La, Rh at 0.6 Å, Rh at 2.6 Å"], "other_endings": [], "bonding": "shortest distance across 2.40 Å (Rh–As, the film's atom first); contacts within 1.17 times their covalent radii and 0.7 Å of both atoms' shortest: Rh–As 5.6 per nm² at 2.40–2.57 Å, La–As 12.5 per nm² at 2.92–3.62 Å, Rh–Ni 0.7 per nm² at 3.03 Å, La–Ni 15.3 per nm² at 3.09–3.69 Å", "structure": {"cell_A": [[7.187, 9.998, 0.0], [-7.187, 9.998, 0.0], [0.0, 0.0, 35.84]], "symbols": "As Ni Ni As As Ni Ni As As Ni Ni As As Ni Ni As As Ni Ni As As Ni Ni As As Ni Ni As As Ni Ni As As Ni Ni As As Ni Ni As As Ni Ni As As Ni Ni As As Ni Ni As As Ni Ni As As Ni Ni As As Ni Ni As As Ni Ni As As Ni Ni As As Ni Ni As As Ni Ni As As Ni Ni As As Ni Ni As As Ni Ni As As Ni Ni As As Ni Ni As As Ni Ni As As Ni Ni As As Ni Ni As As Ni Ni As As Ni Ni As As Ni Ni As As Ni Ni As La Rh Rh La La Rh Rh La La Rh Rh La La Rh Rh La La Rh Rh La La Rh Rh La La Rh Rh La La Rh Rh La La Rh Rh La La Rh Rh La La Rh Rh La La Rh Rh La La Rh Rh La La Rh Rh La La Rh Rh La La Rh Rh La La Rh Rh La La Rh Rh La", "substrate_atoms": 128, "positions_from_the_learned_potential_A": [[-3.59, 6.25, 6.96], [-1.8, 5.04, 8.02], [-1.8, 7.46, 8.02], [-0.0, 8.75, 8.81], [-1.8, 6.25, 10.01], [-0.0, 4.99, 10.97], [0.0, 7.51, 10.97], [-1.8, 8.75, 12.0], [-3.59, 6.25, 13.04], [-1.76, 5.0, 14.16], [-1.82, 7.48, 14.02], [0.01, 8.5, 15.15], [-1.88, 6.29, 16.23], [3.35, 15.0, 17.09], [-3.73, 7.48, 16.96], [-1.75, 9.42, 18.18], [-3.59, 11.24, 6.96], [-1.8, 10.03, 8.02], [-1.8, 12.46, 8.02], [-0.0, 13.75, 8.81], [-1.8, 11.25, 10.01], [-0.0, 9.99, 10.97], [0.0, 12.5, 10.97], [-1.8, 13.75, 12.0], [-3.59, 11.25, 13.04], [-1.73, 9.98, 14.13], [-1.84, 12.51, 14.0], [-0.01, 13.8, 14.98], [-1.91, 11.34, 16.12], [-3.66, 9.94, 17.0], [-3.74, 12.47, 16.89], [-1.46, 15.91, 18.6], [-0.0, 1.25, 6.96], [-5.39, 10.03, 8.02], [-5.39, 12.46, 8.02], [-3.6, 13.75, 8.81], [-5.39, 11.25, 10.01], [-3.59, 9.99, 10.97], [-3.59, 12.5, 10.97], [1.8, 3.75, 12.0], [0.0, 1.25, 13.04], [-5.39, 10.01, 13.99], [-5.37, 12.53, 14.12], [-3.6, 13.9, 15.08], [-5.39, 11.14, 16.08], [-7.1, 10.03, 17.2], [0.65, 2.68, 17.37], [2.44, 3.78, 18.44], [-0.0, 6.25, 6.96], [1.79, 5.04, 8.02], [1.8, 7.46, 8.02], [3.59, 8.75, 8.81], [1.8, 6.25, 10.01], [-3.59, 14.99, 10.97], [3.59, 7.51, 10.97], [1.8, 8.75, 12.0], [0.0, 6.25, 13.04], [1.74, 5.02, 14.13], [1.82, 7.47, 14.09], [3.6, 8.66, 15.09], [1.79, 6.38, 16.44], [-0.17, 5.08, 17.26], [-0.18, 7.58, 17.38], [3.56, 9.03, 18.88], [-0.0, 11.24, 6.96], [1.79, 10.03, 8.02], [1.8, 12.46, 8.02], [3.59, 13.75, 8.81], [1.8, 11.25, 10.01], [3.59, 9.99, 10.97], [3.59, 12.5, 10.97], [1.8, 13.75, 12.0], [0.0, 11.25, 13.04], [1.76, 9.95, 14.06], [1.8, 12.48, 14.06], [3.6, 13.78, 15.04], [1.83, 11.21, 16.11], [-0.05, 10.04, 16.79], [-0.02, 12.44, 16.81], [1.61, 13.24, 18.14], [-0.0, 16.24, 6.96], [1.79, 15.03, 8.02], [1.8, 17.45, 8.02], [-3.6, 8.75, 8.81], [1.8, 16.25, 10.01], [3.59, 14.99, 10.97], [-3.59, 7.51, 10.97], [-5.39, 8.75, 12.0], [0.0, 16.25, 13.04], [1.82, 15.0, 14.0], [1.75, 17.51, 14.1], [-3.6, 8.73, 14.99], [1.69, 16.22, 16.1], [0.0, 14.89, 17.05], [-0.07, 17.4, 17.12], [-5.44, 8.48, 18.21], [3.59, 6.25, 6.96], [-1.8, 15.03, 8.02], [-1.8, 17.45, 8.02], [-0.0, 18.74, 8.81], [-1.8, 16.25, 10.01], [-0.0, 14.99, 10.97], [0.0, 17.5, 10.97], [5.39, 8.75, 12.0], [3.59, 6.25, 13.04], [-1.79, 15.01, 13.97], [5.42, 7.54, 13.98], [-0.03, 18.81, 15.15], [-1.75, 16.28, 15.95], [-3.35, 15.06, 17.13], [3.82, 7.51, 17.14], [-0.43, 1.41, 19.01], [3.59, 11.24, 6.96], [5.39, 10.03, 8.02], [5.39, 12.46, 8.02], [-0.0, 3.75, 8.81], [5.39, 11.25, 10.01], [-0.0, 19.99, 10.97], [0.0, 2.51, 10.97], [-1.8, 3.75, 12.0], [3.59, 11.25, 13.04], [5.34, 10.02, 14.08], [-1.71, 2.52, 14.13], [0.04, 3.76, 15.29], [5.45, 11.25, 16.19], [3.62, 10.06, 16.89], [3.65, 12.54, 17.04], [-2.11, 4.06, 18.25], [1.19, 12.44, 28.88], [0.8, 9.66, 28.29], [2.8, 13.55, 26.27], [2.39, 10.78, 25.74], [2.76, 13.62, 23.18], [2.14, 11.0, 22.61], [1.2, 12.68, 20.49], [0.77, 9.78, 19.77], [3.59, 9.1, 28.88], [3.19, 6.33, 28.29], [5.19, 10.22, 26.27], [4.78, 7.44, 25.74], [5.14, 10.23, 23.32], [4.8, 7.33, 22.8], [3.53, 9.15, 21.3], [2.98, 6.35, 20.02], [-1.21, 15.77, 28.88], [-1.6, 13.0, 28.29], [0.4, 16.89, 26.27], [-0.01, 14.11, 25.74], [0.39, 16.87, 23.24], [0.1, 14.03, 22.61], [-1.27, 15.63, 20.97], [-1.54, 12.93, 19.4], [-2.0, 10.22, 28.88], [-2.4, 7.44, 28.29], [-0.4, 11.33, 26.27], [-0.81, 8.55, 25.74], [-0.45, 11.32, 23.08], [-0.84, 8.47, 22.45], [-1.99, 10.17, 20.51], [-2.41, 7.08, 19.77], [0.39, 6.88, 28.88], [-0.0, 4.11, 28.29], [2.0, 8.0, 26.27], [1.59, 5.22, 25.74], [1.83, 7.98, 23.17], [1.57, 5.27, 22.69], [0.3, 6.96, 20.31], [0.06, 4.17, 20.29], [-4.4, 13.55, 28.88], [-4.79, 10.77, 28.29], [-2.79, 14.66, 26.27], [-3.2, 11.89, 25.74], [-2.77, 14.61, 23.22], [-3.04, 11.8, 22.56], [-4.22, 13.52, 20.86], [-4.68, 10.93, 19.82], [-2.8, 4.66, 28.88], [3.99, 11.88, 28.29], [-1.2, 5.78, 26.27], [-1.6, 3.0, 25.74], [-1.24, 5.85, 23.18], [-1.73, 3.15, 22.76], [-2.87, 4.63, 20.64], [3.92, 11.86, 20.01], [-0.41, 1.33, 28.88], [-0.8, 18.55, 28.29], [1.2, 2.44, 26.27], [-6.4, 9.66, 25.74], [1.31, 2.45, 23.28], [-6.2, 9.47, 22.76], [-0.3, 1.33, 21.41], [-0.85, 18.58, 20.05], [-5.2, 7.99, 28.88], [1.59, 15.22, 28.29], [-3.59, 9.11, 26.27], [-4.0, 6.33, 25.74], [-3.51, 9.11, 23.13], [-4.01, 6.37, 22.57], [-5.11, 8.14, 20.65], [1.47, 15.61, 19.91]], "relaxed_positions_A": [[-3.59, 6.25, 6.96], [-1.8, 5.04, 8.02], [-1.8, 7.46, 8.02], [-0.0, 8.75, 8.81], [-1.8, 6.25, 10.01], [-0.0, 4.99, 10.97], [0.0, 7.51, 10.97], [-1.8, 8.75, 12.0], [-3.59, 6.25, 13.04], [-1.77, 5.02, 14.18], [-1.81, 7.49, 14.01], [-0.0, 8.51, 15.21], [-1.85, 6.31, 16.25], [3.16, 14.93, 17.23], [-3.73, 7.41, 16.95], [-1.77, 9.49, 18.3], [-3.59, 11.24, 6.96], [-1.8, 10.03, 8.02], [-1.8, 12.46, 8.02], [-0.0, 13.75, 8.81], [-1.8, 11.25, 10.01], [-0.0, 9.99, 10.97], [0.0, 12.5, 10.97], [-1.8, 13.75, 12.0], [-3.59, 11.25, 13.04], [-1.74, 9.99, 14.17], [-1.85, 12.51, 14.02], [-0.01, 13.8, 15.0], [-1.92, 11.37, 16.16], [-3.68, 9.9, 17.09], [-3.77, 12.46, 16.92], [-1.46, 15.9, 18.63], [-0.0, 1.25, 6.96], [-5.39, 10.03, 8.02], [-5.39, 12.46, 8.02], [-3.6, 13.75, 8.81], [-5.39, 11.25, 10.01], [-3.59, 9.99, 10.97], [-3.59, 12.5, 10.97], [1.8, 3.75, 12.0], [0.0, 1.25, 13.04], [-5.39, 9.99, 14.0], [-5.37, 12.53, 14.13], [-3.6, 13.88, 15.1], [-5.38, 11.09, 16.07], [-7.08, 10.0, 17.21], [0.66, 2.66, 17.32], [2.41, 3.8, 18.45], [-0.0, 6.25, 6.96], [1.79, 5.04, 8.02], [1.8, 7.46, 8.02], [3.59, 8.75, 8.81], [1.8, 6.25, 10.01], [-3.59, 14.99, 10.97], [3.59, 7.51, 10.97], [1.8, 8.75, 12.0], [0.0, 6.25, 13.04], [1.75, 5.02, 14.11], [1.82, 7.47, 14.16], [3.62, 8.7, 15.12], [1.77, 6.37, 16.46], [-0.15, 5.09, 17.27], [-0.17, 7.59, 17.47], [3.53, 9.02, 18.9], [-0.0, 11.24, 6.96], [1.79, 10.03, 8.02], [1.8, 12.46, 8.02], [3.59, 13.75, 8.81], [1.8, 11.25, 10.01], [3.59, 9.99, 10.97], [3.59, 12.5, 10.97], [1.8, 13.75, 12.0], [0.0, 11.25, 13.04], [1.8, 9.96, 14.01], [1.8, 12.49, 14.1], [3.59, 13.81, 15.09], [1.85, 11.12, 16.12], [-0.1, 10.05, 16.86], [0.03, 12.41, 16.8], [1.61, 13.23, 18.18], [-0.0, 16.24, 6.96], [1.79, 15.03, 8.02], [1.8, 17.45, 8.02], [-3.6, 8.75, 8.81], [1.8, 16.25, 10.01], [3.59, 14.99, 10.97], [-3.59, 7.51, 10.97], [-5.39, 8.75, 12.0], [0.0, 16.25, 13.04], [1.8, 15.0, 14.0], [1.76, 17.5, 14.11], [-3.59, 8.74, 15.03], [1.66, 16.23, 16.1], [0.01, 14.87, 17.09], [-0.1, 17.4, 17.16], [-5.4, 8.43, 18.25], [3.59, 6.25, 6.96], [-1.8, 15.03, 8.02], [-1.8, 17.45, 8.02], [-0.0, 18.74, 8.81], [-1.8, 16.25, 10.01], [-0.0, 14.99, 10.97], [0.0, 17.5, 10.97], [5.39, 8.75, 12.0], [3.59, 6.25, 13.04], [-1.79, 15.0, 13.98], [5.41, 7.53, 13.99], [-0.03, 18.79, 15.18], [-1.75, 16.28, 15.96], [-3.32, 15.06, 17.17], [3.85, 7.52, 17.17], [-0.42, 1.41, 18.97], [3.59, 11.24, 6.96], [5.39, 10.03, 8.02], [5.39, 12.46, 8.02], [-0.0, 3.75, 8.81], [5.39, 11.25, 10.01], [-0.0, 19.99, 10.97], [0.0, 2.51, 10.97], [-1.8, 3.75, 12.0], [3.59, 11.25, 13.04], [5.37, 10.01, 14.09], [-1.74, 2.53, 14.11], [0.04, 3.77, 15.28], [5.49, 11.3, 16.17], [3.7, 10.08, 16.95], [3.66, 12.54, 17.05], [-2.15, 4.12, 18.27], [1.18, 12.45, 29.06], [0.78, 9.67, 28.47], [2.78, 13.56, 26.45], [2.38, 10.78, 25.92], [2.71, 13.6, 23.31], [2.16, 10.95, 22.65], [1.22, 12.64, 20.55], [0.79, 9.78, 19.83], [3.57, 9.11, 29.06], [3.18, 6.34, 28.47], [5.18, 10.23, 26.45], [4.77, 7.45, 25.92], [5.15, 10.24, 23.44], [4.78, 7.36, 22.89], [3.52, 9.11, 21.33], [2.95, 6.34, 20.05], [-1.22, 15.78, 29.06], [-1.61, 13.0, 28.47], [0.39, 16.9, 26.45], [-0.02, 14.12, 25.92], [0.4, 16.91, 23.38], [0.07, 14.07, 22.59], [-1.33, 15.73, 21.02], [-1.55, 12.93, 19.41], [-2.02, 10.22, 29.06], [-2.41, 7.45, 28.47], [-0.41, 11.34, 26.45], [-0.82, 8.56, 25.92], [-0.45, 11.35, 23.2], [-0.84, 8.43, 22.51], [-1.98, 10.22, 20.65], [-2.48, 7.11, 19.83], [0.38, 6.89, 29.06], [-0.02, 4.12, 28.47], [1.99, 8.01, 26.45], [1.58, 5.23, 25.92], [1.83, 7.98, 23.31], [1.55, 5.24, 22.74], [0.28, 6.96, 20.39], [0.04, 4.16, 20.33], [-4.41, 13.56, 29.06], [-4.81, 10.78, 28.47], [-2.81, 14.67, 26.45], [-3.21, 11.9, 25.92], [-2.78, 14.65, 23.36], [-3.06, 11.86, 22.62], [-4.22, 13.51, 20.87], [-4.69, 10.93, 19.87], [-2.82, 4.67, 29.06], [3.98, 11.89, 28.47], [-1.21, 5.79, 26.45], [-1.62, 3.01, 25.92], [-1.27, 5.83, 23.31], [-1.75, 3.1, 22.84], [-2.88, 4.61, 20.69], [3.94, 11.85, 20.06], [-0.42, 1.34, 29.06], [-0.81, 18.56, 28.47], [1.19, 2.45, 26.45], [-6.41, 9.67, 25.92], [1.29, 2.45, 23.41], [-6.24, 9.56, 22.82], [-0.32, 1.36, 21.38], [-0.87, 18.6, 20.05], [-5.21, 8.0, 29.06], [1.58, 15.23, 28.47], [-3.6, 9.12, 26.45], [-4.01, 6.34, 25.92], [-3.54, 9.11, 23.26], [-4.02, 6.35, 22.62], [-5.19, 8.16, 20.73], [1.43, 15.59, 20.02]], "largest_force_eV_per_A": 0.042}, "notes_on_the_results": {"warnings": ["The joined cell has rearranged, moving an atom of As in NiAs by 3.1 Å, and another search could end elsewhere.", "The crystals have begun to react or mix, and the values include that. These atoms have lost at least half of their shortest bonds to their own crystal, and are bonded to the other: 2 As of NiAs (from Ni to Rh)."]}, "run_times": ["structure search with the learned potential PET-MAD and D3 (200 atoms): 565 s on 16 vCPUs (Intel Xeon).", "r²SCAN+rVV10 relaxation of a slab in our DFT code, 2 runs (128 to 200 atoms): 241 to 969 s each on 16 vCPUs (AMD EPYC, Intel Xeon).", "r²SCAN+rVV10 single point of a slab in our DFT code (200 atoms): 627 s on 60 vCPUs (AMD EPYC).", "r²SCAN+rVV10 single point of a slab in our DFT code (128 atoms): 254 s on 16 vCPUs (AMD EPYC).", "r²SCAN+rVV10 relaxation of a slab in our DFT code (72 atoms): 456 s on 16 vCPUs (AMD EPYC).", "r²SCAN+rVV10 single point of a slab in our DFT code (72 atoms): 976 s on 16 vCPUs (AMD EPYC)."]}